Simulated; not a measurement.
{"formula": "NiSO4·H2O", "space_group": "C2/c", "property": "lattice thermal conductivity", "of": {"temperature_K": 600}, "method": {"name": "the phonons' Boltzmann equation with three-phonon, four-phonon and isotope scattering but none by spins, and wave-like tunnelling between branches, on forces from r²SCAN+U", "program": "The DFT code, phono3py 4.13 and FourPhonon 1.3, with our own scripts for the force constants", "known_error": "In our tests near 300 K, some in PBEsol, crystals that were too anharmonic for this method or had imaginary modes came out at 0.3 to 4 times the measured value."}, "notes": ["The forces are those of the antiferromagnetic state that was calculated, at 0 K. Heat that the spins carry is left out, and so is their scattering of phonons. That scattering would lower the lattice's part, above all where the spins are disordered. In our test at 300 K, MnF₂, MnO and MnTe, and NiO and Fe₂O₃ with a U, came out at 0.7 to 1.4 times their measured conductivities, but Cr₂O₃ at 3.4 times.", "An element's sites are numbered in the order in which the structure lists them.", "Wavevectors q are in the reciprocal axes of the conventional cell.", "The remaining notes are on the crystal's structure and ground state.", "In our tests on oxides of divalent Mn or Ni, the gap in r²SCAN with a U was mostly too narrow, by up to 1.8 eV.", "r²SCAN+U can choose the wrong magnetic order, or give one to a crystal that really has none."], "caution": "Some of these results are doubtful; see the notes after them.", "values": {"conductivity_W_per_m_K": null}, "structure": {"cell": {"a": 6.762, "b": 7.693, "c": 7.409, "beta": 116.82}, "sites": [["Ni", "4c", 0.25, 0.25, 0], ["H", "8f", 0.0871, 0.0454, 0.7038], ["S", "4e", 0, 0.4107, 0.25], ["O", "4e", 0, 0.8793, 0.25], ["O", "8f", 0.0162, 0.302, 0.0943], ["O", "8f", 0.2009, 0.4767, 0.8425]], "relaxed_in": "r²SCAN+U (U = 2.4 eV on Ni)", "starting_structure": "a measured one from the Crystallography Open Database"}, "ground_state": {"method": "r²SCAN+U", "program": "dft", "energy_above_hull_meV_per_atom": 0, "magnetic_order": "antiferromagnetic"}, "notes_on_the_results": {"notes": ["The conductivity isn't settled, since the calculation gives its phonons a mean width of 9.8% of their frequencies, which is too wide for the method, whose limit is 8%. That width may be the method's error, since the crystal has stiff bonds, with phonons up to 3331 cm⁻¹, and where such bonds swing, as in a molecular ion, this method can overstate four-phonon scattering. Without four-phonon scattering, whose calculated rates are unsure once they are so high, the mean width would be 2.9%. The fitted force constants give no imaginary phonon.", "The solution itself came to 2.11 W/(m K), as a mean over directions. That and the figures below may be far off, and count as no values. In our tests, crystals that were too anharmonic mostly came out at 0.4 to 0.9 times their measured conductivities, but CuI at 4 times. The force constants were fitted to the forces in 40 randomly displaced supercells, with Born charges found by perturbation theory with PBEsol+U, on the crystal as relaxed in that, with a U of 6.2 eV on Ni.", "By direction, the solution came to 2.58 W/(m K) along a, 2.06 along b and 2.21 along c, and its principal values are 1.53, 2.06 and 2.74. The lowest lies 22° from the normal to a and b.", "The heat capacity is 3.33 MJ/(m³ K). In displacements as large as classical thermal motion's, the cubic forces are 20% of the harmonic ones. The strongest bonds set that figure, which says little of a loosely held atom. Over all the modes, most of which carry little heat, the phonons' widths are on average 9.8% of their frequencies, and would be 2.9% without four-phonon scattering. Four-phonon collisions make 46% of the scattering of those that carry the heat.", "Half of the heat is carried by phonons below 69 cm⁻¹, and nine tenths below 283, in a spectrum that reaches 3331 and whose widest gap runs from 1600 to 3232. Half is carried by free paths of over 5.4 nm, in modes that hold 1.0% of the heat capacity. Half is carried by phonons that are faster than 2.9 km/s, and half by those that live longer than 1.8 ps. These medians follow whichever modes still carry the heat, so more scattering can raise them.", "By frequency, in steps of 100 cm⁻¹ from zero, the shares of the heat are 66, 18, 7, 3, 0, 0 and 2%, with 4% above 700. By branch, counted from the lowest at each wavevector, the first 6 carry 25, 28, 15, 4, 3 and 3%, and the other 48 together 23%.", "These are the 8 modes with the largest shares of the heat on this mesh of 350 wavevectors, each with its number of equivalent wavevectors, its frequency, speed and lifetime, and their joint share: branch 2 at q = (1/7, 0, 0), ×2, 31 cm⁻¹, 3.8 km/s, 15 ps, 3.5%; branch 3 at q = (0, 0, 1/5), ×2, 53 cm⁻¹, 5.1 km/s, 6.4 ps, 3.3%; branch 2 at q = (0, 1/5, 0), ×2, 30 cm⁻¹, 3.4 km/s, 13 ps, 2.9%; branch 2 at q = (1/7, 0, −1/5), ×2, 32 cm⁻¹, 3.4 km/s, 12 ps, 2.8%; branch 3 at q = (1/7, 0, −1/5), ×2, 68 cm⁻¹, 6.8 km/s, 2.6 ps, 2.4%; branch 1 at q = (1/7, 1/5, 0), ×4, 31 cm⁻¹, 2.8 km/s, 9.5 ps, 2.4%; branch 2 at q = (0, 0, 1/5), ×2, 35 cm⁻¹, 3.6 km/s, 7.8 ps, 2.0%; branch 1 at q = (0, 1/5, 0), ×2, 26 cm⁻¹, 3.6 km/s, 6.7 ps, 1.8%. The modes nearest Γ also stand for the longer waves that the mesh misses, so their shares, and those of the lowest frequencies, depend on the mesh. The four-phonon rates are sampled at random, so the lifetime and share of a mode that is scattered mostly that way can be far off.", "It would be 84% higher without four-phonon scattering, the same with one isotope of each element, and the same by relaxation times, which treat every collision as resisting the flow. Tunnelling between modes gives 37% of it, or 0.78 W/(m K), which is left out of the shares of the heat above. Our own correction for the longest sound waves, which phono3py's mesh samples poorly, gives 9% of the conductivity. In grains of 100 nm, whose walls scatter every phonon, it is 1.96 W/(m K), or 93% as much. That includes 0.78 W/(m K) of tunnelling, which was calculated again with the walls' scattering added to the modes' widths. Of the heat in those grains, tunnelling aside, half is carried below 79 cm⁻¹ and nine tenths below 308, and the lowest three branches carry 64%. With tunnelling, the conductivity within such a grain is 2.43 W/(m K) along a, 1.90 along b and 2.04 along c. Tunnelling isn't calculated again for the mean values without four-phonon scattering and with one isotope of each element, but is held at 0.78 W/(m K).", "By the fitted force constants, the lowest optical mode at Γ is 60 cm⁻¹, with 90% of its kinetic energy on O (67% on O2 and 20% on O3); and the lowest mode of the waves that double the cell, at q = (0, 0, 1/2), is 62 cm⁻¹, with 60% of its kinetic energy on O (38% on O2 and 18% on O3), 20% on Ni and 19% on S. A mode can be low because its atoms are heavy, so these shares needn't show which atom is held most loosely.", "At 600 K its phonons are strongly damped. Heat then also shifts their frequencies, which is left out, and can change the value by a third or more. The widths and the four-phonon share may be too high, and the conductivity too low, since the crystal has stiff bonds, with phonons up to 3331 cm⁻¹, and where such bonds swing, as in a molecular ion, this method can overstate four-phonon scattering. Hydrogen's zero-point motion is large, and its effect on the force constants is left out. In our test, r²SCAN gave LiH 1.5 times its measured conductivity, and NaH 3 times a pressed pellet's.", "A separate calculation of its harmonic spectrum, by frozen waves, found no imaginary mode at its own wavevectors."]}, "run_times": {"this_property": ["Drawing of randomly displaced supercells: 2 s on 4 vCPUs (AMD EPYC).", "r²SCAN+U single point, 44 runs (spin-polarised): from 21 s (144 atoms, 2 k-points) to 1.8 min (180 atoms, 2×2×2 k-mesh) on 16 vCPUs (AMD EPYC), summing to 35 min.", "PBEsol+U single point, 2 runs (36 atoms, spin-polarised): 11 s (36 k-points) and 15 s (120 k-points) on 16 vCPUs (AMD EPYC).", "PBEsol+U relaxation (36 atoms, 36 k-points, spin-polarised, 8 steps): 20 s on 16 vCPUs (AMD EPYC).", "PBEsol+U single point with band energies, 3 runs (36 atoms, 120 k-points, spin-polarised): from 20 s (bands at 15 k-points) to 32 s (bands at 90 k-points) on 16 vCPUs (AMD EPYC), summing to 74 s.", "PBEsol+U DFPT permittivity and Born charges with their ground state (36 atoms, 36 k-points, further k-points of its own for the field's response, spin-polarised): 51 s on 16 vCPUs (AMD EPYC).", "phono3py and FourPhonon, phonon Boltzmann transport with three-phonon scattering and randomly sampled four-phonon processes, after a fit of force constants to given forces (18 atoms, 350 three-phonon q-points): 4.5 min on 16 vCPUs (AMD EPYC).", "Together these used 11 vCPU-hours."]}}